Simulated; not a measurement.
{"formula": "ZnPaF6", "space_group": "Fm-3m", "property": "relaxed structure and formation energy", "method": {"name": "r²SCAN", "program": "dft", "known_error": "On compounds of Pa to Cm in our tests, with or without rVV10, it missed over 50 measured formation enthalpies by 0.07 to 0.08 eV per atom and 147 volumes by 2.2% on average. Its competing phases and elements may have used any of our builds. Put on one zero, their energies agreed within 0.13 meV per atom in nine of ten, but about one magnetic run in fifty ended in another state."}, "notes": ["A learned potential took the relaxation's first steps, and DFT finished it. No distortion of lower symmetry was looked for, except any that an order of spins or orbitals brings, so the crystal may be unstable against one.", "The values with spin–orbit coupling rest on a further run, with no atom moved and the spins started along c. All the others leave it out. With Pa to Cm we haven't tested the coupling's effect on the formation energy against measurement, and it can differ much between functionals and between programs.", "The hull is built from a list of measured and predicted phases of these elements, in the same method. Most of those were relaxed by a learned potential and then loosely by DFT, which in a few left the potential's cell as it was.", "In our tests the cohesive energies of Th to Cm missed by up to 1 eV per atom.", "The formation energy is relative to hcp Zn, tetragonal Pa and F₂ molecules.", "Our list of phases has no other structure of this formula, so none was compared.", "Few compounds of Pa have been made, so a missing competing phase is likelier than usual.", "A partly filled 5f shell has several states in r²SCAN, and a calculation can end in one that is up to 0.1 eV per atom above the lowest, with another gap and another ranking of the magnetic orders.", "The moments on protactinium are the spins alone, without the orbital moment, which opposes the spin and is usually as large or larger. The real moments on protactinium, and their order, may be quite different, or they may vanish.", "Protactinium has no stable isotope, so this crystal is radioactive.", "With spin–orbit coupling a gap in r²SCAN is usually too narrow, so it needn't be nearer the real one than the gap without.", "r²SCAN can choose the wrong magnetic order, or give one to a crystal that really has none."], "caution": "Some of these results are doubtful; see the notes after them.", "values": {"formation_energy_eV_per_atom": -3.513, "energy_above_hull_meV_per_atom": 54, "cohesive_energy_eV_per_atom": 5.15, "band_gap_eV": 1.61, "gap_is_direct": true, "least_direct_gap_eV": 1.61, "density_g_per_cm3": 4.54, "volume_Å3_per_atom": 18.76, "magnetic_order": "ferromagnetic", "kind_of_order_is_decided_in_this_method": false, "net_moment_μB_per_formula_unit": 1.0, "formation_energy_with_spin_orbit_eV_per_atom": -3.511, "band_gap_with_spin_orbit_eV": 1.41, "dimensions_of_bonding": 3, "is_polar": false, "nearest_neighbours_Å": {"Zn–F": 2.02, "Pa–F": 2.2}, "neighbours": {"Zn": "6 F at 2.02 Å [ZnF₆ octahedron]", "Pa": "6 F at 2.20 Å [PaF₆ octahedron]", "F": "1 Zn at 2.02 Å and 1 Pa at 2.20 Å"}, "lowest_mixture_of_other_formulas": [{"formula": "Pa2F9", "space_group": "I-43m", "share_of_atoms": 0.688, "formation_energy_eV_per_atom": -4.128, "structure_is_by_analogy": true}, {"formula": "ZnF2", "space_group": "P4_2/mnm", "share_of_atoms": 0.281, "formation_energy_eV_per_atom": -2.591, "structure_is_from": "the Materials Project"}, {"formula": "Zn", "share_of_atoms": 0.031}], "energy_above_that_mixture_meV_per_atom": 54}, "structure": {"cell": {"a": 8.436}, "sites": [["Zn", "4a", 0, 0, 0], ["Pa", "4b", 0.5, 0.5, 0.5], ["F", "24e", 0.2393, 0, 0]], "relaxed_in": "r²SCAN", "before_relaxation": {"source": "a calculated one from the Alexandria database", "space_group": "Fm-3m", "cell": {"a": 8.523}, "sites": [["Zn", "4a", 0, 0, 0], ["Pa", "4b", 0.5, 0.5, 0.5], ["F", "24e", 0.2411, 0, 0]]}}, "notes_on_the_results": {"notes": ["Another state ties with parallel spins, which are shown by convention.", "The lowest orders that were compared lie within 1 meV per magnetic atom of each other, so in this method the crystal would order only below about 10 K, if at all, unless other pairs of spins couple more strongly.", "Through its 6 F, Zn shares corners with 6 Pa. Through its 6 F, Pa shares corners with 6 Zn.", "The magnetic order is undecided, since the lowest states are too close to rank with confidence.", "The gap depends on the order: in r²SCAN and on the same k-points, another state, with opposed spins and no net moment, has a gap that is 0.08 eV wider.", "The band gap is direct, at L. Both edges of the gap belong to the majority spin. The valence bands are as high at W, to within 0.01 eV. r²SCAN puts the filled 5f levels of protactinium too high and the empty ones too low, so the real gap may be much wider than r²SCAN's, as it was by 1.5 to 2 eV in our tests of three dioxides."]}, "run_times": {"relaxation_and_ground_state": ["The learned potential PET-MAD, first guess at the structure, which DFT may not use (8 atoms): 18 s on 4 vCPUs (AMD EPYC).", "r²SCAN single point, 7 runs: from 7 s (8 atoms, 4×4×4 k-mesh, light settings) to 18 s (8 atoms, 7×7×7 k-mesh, spin-polarised) on 4 vCPUs (Intel Xeon), summing to 96 s.", "r²SCAN single point (16 atoms, 216 k-points, spin-polarised): 14 s on 16 vCPUs (Intel Xeon).", "r²SCAN relaxation (8 atoms, 4×4×4 k-mesh, spin-polarised, 4 steps): 17 s on 4 vCPUs (Intel Xeon).", "r²SCAN single point with band energies, 4 runs (8 atoms, spin-polarised): from 12 s (4×4×4 k-mesh, bands at 12 k-points) to 23 s (432 k-points, bands at 34 k-points) on 4 vCPUs (Intel Xeon), summing to 72 s.", "r²SCAN+SOC single point with band energies (8 atoms, 4×4×4 k-mesh, bands at 12 k-points): 25 s on 4 vCPUs (Intel Xeon).", "r²SCAN+SOC single point with band energies (8 atoms, 4×4×4 k-mesh, with a search for the band edges over many further k-points): 9 s on 16 vCPUs (Intel Xeon).", "Together these used 21 vCPU-minutes."]}}